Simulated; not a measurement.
{"fragment": "CuCl", "formula": "CuCl", "face": "η₂-CuAl(001)", "about": "Part of a network of reactions for the thermal atomic layer deposition of CuAl on itself. The slab was cut from the crystal at rev-vdW-DF2's lattice (a = 12.064, b = 4.085, c = 6.914 Å), and is 11.3 Å thick, with its lowest 70% of atoms held and Al and Cu outermost. That cell is monoclinic, with β = 124.9°. In rev-vdW-DF2 it had the lowest surface energy of 43 endings of 6 low-index faces that aren't polar, each in its smallest cell, at chemical potentials midway between those of the film's equilibria with its two neighbouring solids. In rev-vdW-DF2's tests of this slab with Cl, CO and an adatom, a finer k-mesh than the energies' moved an energy of adsorption by up to 0.02 eV (1.6%), a wider cell (where the site was the same) by 0.01 eV (1.1%), and more held layers by 0.05 eV (3.6%), where the percentages are of those energies' mean size. The film is taken to be this form of the crystal, though it may grow in another, or be amorphous.", "method": "Plane-wave PAW DFT. rev-vdW-DF2 made the structures and vibrations, from starts that learned potentials proposed, and r²SCAN+rVV10, optB88-vdW and RPBE are single points on those structures. optB88-vdW is close kin to rev-vdW-DF2, so their agreement shows little, and RPBE has no dispersion, so it binds large fragments too weakly. A star marks what is adsorbed. Each fragment is alone in its cell on a clean face, where a film that grows is crowded and rough. Energies are electronic, with no zero-point energy unless they say so. The slab is Al60Cu55, with its lowest 80 atoms held, in a cell of 1.23 nm² by 27.5 Å, with a dipole correction. Its k-mesh is 2×2 shifted for structures and 3×3 shifted for energies, which are extrapolated from a Gaussian smearing of 0.2 eV. Each energy had a search for lower electronic states. rev-vdW-DF2's also tested for a magnet, and the other methods have spin only where it found one. Free molecules and solids were relaxed in rev-vdW-DF2 too, in cells and meshes of their own, and each method has one cutoff for them and the slab. Atoms count as bonded within 1.22 times the sum of their covalent radii plus 0.1 Å, and hollows of different stacking aren't told apart. Wavenumbers are with the slab held still, so by the reduced mass the stretch of a bond to one of its atoms is too low, by up to about half where that atom is much the lighter.", "search": "The learned potential PET-MAD relaxed 40 starts, which were made by bringing the free molecule down onto the face, and as that could put its centre on the slab, 24 more that were docked. It then tried 16 changes to the lowest. Another learned potential relaxed 48 more starts. DFT relaxed 2 of the proposed structures.", "known_errors": ["Against 9 binding energies of H, O and small molecules on Ru, Rh and Ir, derived from measurements, the mean absolute error was 0.33 eV (29% of the mean size) in rev-vdW-DF2, 0.49 (43%) in r²SCAN+rVV10, 0.33 (29%) in optB88-vdW and 0.29 (25%) in RPBE. In rev-vdW-DF2, all of them were too strong. RPBE's error is mostly that of NH₃ and two alkanes, which it binds too weakly or not at all. In rev-vdW-DF2, 7 differences between them of over 0.2 eV (0.61 on average) were 25% off, and 100% had the right sign. So rev-vdW-DF2 missed our pass mark (0.2 eV and 25%, with differences under 50% off and 85% right in sign). Trends between faces are barely tested. No measured case had a halogen, a precursor or a large ligand, or was on Mo or a compound.", "In all 26 whole reactions that were checked against tabulated enthalpies (of metal halides, carbonyls and RuO₄), all four methods put the way from the gaseous precursor to the film too far uphill, by a mean 1.6 to 1.9 eV a molecule (47% to 57% of the mean size). Their spread doesn't show this error, and how it's shared among the steps is unknown.", "A random 75 early fragments were searched again, about three times as hard and from another seed. In rev-vdW-DF2 that found a state over 0.1 eV lower (3% of a mean formation energy) in 6 of them, by at most 0.8 eV. The larger ones among them had had about 50 to 65 starts on PET-MAD, where later ones have 112."], "first_starts_that_became_something_else_on_PET-MAD": {"Cu* + Cl*": 2}, "adsorption_energy_eV": {"reaction": "CuCl(g) → CuCl*", "rev-vdW-DF2": -3.52, "r²SCAN+rVV10": -3.88, "optB88-vdW": -3.56, "RPBE": -2.84, "range": "1.04 eV, 30% of their mean size (0.36 eV without RPBE)", "signs": "agree"}, "formation_energy_eV": {"reaction": "Cu(solid) + HCl(g) → CuCl* + 0.5 H2(g)", "rev-vdW-DF2": -1.43, "r²SCAN+rVV10": -1.41, "optB88-vdW": -1.54, "RPBE": -1.21, "range": "0.33 eV, 24% of their mean size (0.13 eV without RPBE)", "signs": "agree"}, "desorption": {"about": "Whole, by detailed balance with an ideal gas, assuming that every collision sticks with no barrier, on 15 sites a nm². It may react sooner. The adsorbate's atoms vibrate harmonically on a rigid slab, with imaginary modes and those under 50 cm⁻¹ raised to that, which understates the entropy of what is loosely bound.", "°C": [200, 300, 400], "rev-vdW-DF2_zero_point_change_on_adsorbing_eV": 0.03, "free_energy_of_adsorption_at_10_Pa_eV": {"rev-vdW-DF2": [-2.32, -2.08, -1.84], "r²SCAN+rVV10": [-2.67, -2.43, -2.19], "optB88-vdW": [-2.36, -2.12, -1.88], "RPBE": [-1.63, -1.39, -1.16]}, "log10_rate_constant_per_s": {"rev-vdW-DF2": [-20.8, -14.4, -9.9], "r²SCAN+rVV10": [-24.6, -17.5, -12.6], "optB88-vdW": [-21.2, -14.7, -10.2], "RPBE": [-13.5, -8.4, -4.8], "range": [11.1, 9.1, 7.8], "range_without_RPBE": [3.8, 3.1, 2.7]}}, "in_rev-vdW-DF2": {"bonded": "Cu to 3 Al and 2 Cu; Cl to 1 Al", "bonds_to_the_slab_Å": {"Cu1–Cu(s)": [2.43, 2.54], "Cu1–Al(s)": [2.48, 2.48, 2.77], "Cl2–Al(s)": [2.33]}, "own_bonds_Å": {"Cu1–Cl2": 2.25}, "bader_charge_e": -1.02, "bader_charges_e": {"Cu1": -0.3, "Cl2": -0.73}, "work_function_eV": {"clean": 4.09, "with_it": 4.39}, "d_band_centre_of_the_bonded_atoms_when_clean_eV": -3.59, "largest_move_of_a_slab_atom_Å": 0.38, "wavenumbers_cm-1": "66 84 116 138 183 288", "poses_and_their_eV_above_it_on_the_structures_mesh": [["Cu to 3 Al and 2 Cu; Cl to 1 Al", 0.0], ["Cu to 3 Al and 2 Cu; Cl to 1 Al", 0.19]], "structure_Å": "Cu1 0.00 0.00 1.30; Cl2 0.99 1.68 2.42; Cu(s) 0.09 0.14 -1.24; Al(s) 1.29 2.18 0.17; Cu(s) -1.04 -1.77 0.00; Al(s) 1.48 -1.59 0.10; Al(s) -2.11 0.53 0.10"}, "run_times": ["a search for a fragment's poses with the learned potential PET-MAD (117 atoms): 440 s on 16 vCPUs (Intel Xeon).", "relaxations with a learned potential, and not DFT (117 atoms): 7 s on one shared H100.", "rev-vdW-DF2 relaxation of a slab, 3 runs (115 to 117 atoms): 109 to 151 s each on 16 vCPUs (AMD EPYC, Intel Xeon).", "rev-vdW-DF2 single point on a slab, with a search for lower electronic states, 3 runs (115 to 117 atoms): 61 to 696 s each on 16 vCPUs (Intel Xeon).", "r²SCAN+rVV10 single point on a slab, with a search for lower electronic states, 2 runs (115 to 117 atoms): 171 to 214 s each on 16 vCPUs (AMD EPYC).", "optB88-vdW single point on a slab, with a search for lower electronic states, 2 runs (115 to 117 atoms): 215 to 266 s each on 16 vCPUs (Intel Xeon).", "RPBE single point on a slab, with a search for lower electronic states, 2 runs (115 to 117 atoms): 42 to 43 s each on 16 vCPUs (AMD EPYC).", "rev-vdW-DF2 force constants of an adsorbate by finite differences in the DFT code (117 atoms): 268 s on 16 vCPUs (Intel Xeon)."]}